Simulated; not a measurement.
{"compound": "HgI2", "formula": "HgI2", "g_per_mol": 454.4, "ligands_with_charges_guessed_from_their_bond_lengths": {"I": "[I-]"}, "crystal": "The start is a measured structure (at 293 K, Hostettler and Schwarzenbach, 2002, doi:10.1107/S0108768102016191; COD 2103471). As it's used here, it's in I4_1/acd and is made of an endless framework, with 16 HgI2 in a primitive cell.", "method": "Plane-wave PAW DFT in VASP 6.6.1, at 520 eV, without spin–orbit coupling. rev-vdW-DF2 relaxed the crystal, with its cell and in its starting symmetry unless a mode at Γ proved clearly unstable, and the free molecule. r²SCAN-D4, r²SCAN+rVV10 and, in all but the dearest crystals, PBE0-D4 are single points on those structures. The compound is taken to stay this crystal and to evaporate whole: melting, other crystal forms, the loss of a ligand and decomposition weren't calculated, so a value doesn't show that it can be sublimed. Each molecule is in a cube that keeps it over 9 Å from its images, with a dipole correction. The crystal's k-mesh is 2×2×1 for its energies, in a primitive cell of 12.5×12.5×15.3 Å. PBE0's exact exchange is cut off at 7 Å in both phases. No other size of molecule was tried in the vapour. Every method shares rev-vdW-DF2's harmonic vibrations. The crystal has no thermal expansion or disorder, which overstates the entropy of sublimation and the pressure. The gas is ideal, with one conformer and any mirror image. Above its melting point the real pressure is the liquid's, which is lower. The vibrations come from finite differences, of 0.007 Å in the gas and 0.007 Å in the crystal, in a cell of 48 atoms at one k-point, with Phonopy and no dipole–dipole correction. Imaginary modes count as real, and none as under 8 cm⁻¹.", "known_errors": ["In a check against measurements, rev-vdW-DF2 met our marks for enthalpies and temperatures, but missed our mark for changes between like compounds. They're mostly halides, carbonyls, cyclopentadienyls and β-diketonates, with no amide or alkoxide. Some vibrations, single points and gases' shapes were redone after its first scores.", "On 69 measured crystals the enthalpy's mean error was 13% in rev-vdW-DF2, 13% in r²SCAN-D4, 19% in r²SCAN+rVV10 and 11% in PBE0-D4, with biases of +8%, +3%, +17% and +3%. Part of that is the measurements', as two of one compound differ by 13% on average, in the 39 that have several. In rev-vdW-DF2 the change between 92 like pairs was off by 14 kJ/mol (81% of its mean size), with the right sign in 40 of the 53 changes of 10 kJ/mol or more.", "On 29, the kelvins at which a measured pressure is reached were off by 8%, 12%, 8% and 12%, in that order of methods, and the pressures by a mean 1.0, 1.6, 1.0 and 1.7 powers of ten. For the 16 metal-organics, hypothetical packings included, log10 of the calculated pressure over the measured one averaged +1.2, +1.9, +0.1 and +2.4, and 9 M(acac)3's entropies of sublimation were 12 to 20% too high, which r²SCAN+rVV10's high enthalpies offset.", "Hypothetical packings were off by 24% in 25 enthalpies and 15% in 6 temperatures, in rev-vdW-DF2. The worst temperature, ZrBr4's, was off by -44%.", "A second DFT program, our DFT code, repeated 44 early crystals' static energies on the same structures. It differed by a mean 1.5% in r²SCAN+rVV10, but was always lower in rev-vdW-DF2: by 4 to 7% for compounds with carbon, and by up to 18% for halides.", "In small crystals, 680 eV (six tested) or finer grids (five) moved the static energies by 0.6% at most. Another 3 Å on the least vacuum and the mesh's least repeat (eleven) moved them by up to 0.3%, or 2% in SbI3. A larger cell for the vibrations moved six crystals' entropies by up to 1.6%, and their lowest optical modes by up to 7%, but in 39 whose first cell had forces of over 0.04 eV/Å it moved the entropy by up to 6%, and in 17 of those a low mode by 10 to 58%. ", "For a random 30 early molecules of over 35 atoms, a longer search of the gas's shapes, from another seed, gained at most 0.6 kJ/mol (0.3% of the static energy). "], "spin": {"net_unpaired_electrons": "0", "about": "No other spin of the crystal's own molecule was calculated."}, "sublimation": [{"change": "HgI2, crystal → HgI2, gas", "static_energy_kJ_per_mol": {"rev-vdW-DF2": 87.5, "r²SCAN-D4": 76.8, "r²SCAN+rVV10": 88.3, "PBE0-D4": 99.2, "range": "22.4 kJ/mol, 25% of their mean size"}, "enthalpy_at_298_K_kJ_per_mol": {"rev-vdW-DF2": 83.8, "r²SCAN-D4": 73.2, "r²SCAN+rVV10": 84.6, "PBE0-D4": 95.5, "range": "22.3 kJ/mol, 26% of their mean size"}, "entropy_at_298_K_and_1_bar_J_per_mol_K": 153, "zero_point_change_kJ_per_mol": -0.8}, {"change": "2 HgI2, crystal → Hg2I4 (the dimer), gas", "static_energy_kJ_per_mol": {"rev-vdW-DF2": 149.1, "r²SCAN-D4": 126.6, "r²SCAN+rVV10": 145.6, "PBE0-D4": 168.0, "range": "41.4 kJ/mol, 28% of their mean size"}, "enthalpy_at_298_K_kJ_per_mol": {"rev-vdW-DF2": 144.1, "r²SCAN-D4": 121.6, "r²SCAN+rVV10": 140.6, "PBE0-D4": 163.0, "range": "41.4 kJ/mol, 29% of their mean size"}, "entropy_at_298_K_and_1_bar_J_per_mol_K": 215, "zero_point_change_kJ_per_mol": -1.3}], "vapour_pressure_over_the_crystal": {"°C": [25, 75, 125, 175], "log10_Pa": {"rev-vdW-DF2": [-1.7, 0.4, 2.0, 3.2], "r²SCAN-D4": [0.2, 2.0, 3.4, 4.4], "r²SCAN+rVV10": [-1.8, 0.3, 1.9, 3.1], "PBE0-D4": [-3.8, -1.4, 0.4, 1.8], "range": [4.0, 3.4, 3.0, 2.6]}, "K_at_which_it_is_133_Pa_(1_Torr)": {"rev-vdW-DF2": 404, "r²SCAN-D4": 352, "r²SCAN+rVV10": 408, "PBE0-D4": 462, "range": "110 K, 27% of their mean size"}, "share_of_the_molecules_there": {"HgI2": {"rev-vdW-DF2": 1.0, "r²SCAN-D4": 1.0, "r²SCAN+rVV10": 1.0, "PBE0-D4": 1.0}, "Hg2I4 (the dimer)": {"rev-vdW-DF2": 2.7e-05, "r²SCAN-D4": 0.00011, "r²SCAN+rVV10": 0.00011, "PBE0-D4": 3.7e-05}}}, "parts_of_the_first_static_energy_kJ_per_mol": {"the_D4_term_of_r²SCAN-D4": 30.5, "the_D4_term_of_PBE0-D4": 79.1}, "in_rev-vdW-DF2": {"crystal": {"density_g_per_cm3": 6.2, "lowest_optical_modes_at_Γ_cm-1": "12 15 15 17 17 17 17 18 18 18 18 19", "space_group": "I4_1/acd", "hall_symbol": "I 4bw 2aw -1bw", "cell_Å_and_degrees": [12.459, 12.459, 25.086, 90.0, 90.0, 90.0], "fractional_sites": "Hg 0.8742 0.6281 0.1870; I 0.7317 0.5038 0.2502; I 0.0000 0.5000 0.1166; I 0.2500 0.2253 0.1250"}, "gas": {"HgI2": {"search": "The learned potential OrbMol-v2 relaxed 16 shaken starts, with its groups turned and its ligands swung about the metal. DFT relaxed the shape that it has in the crystal's start, and the potential's lowest. They ended within 0.3 kJ/mol.", "net_unpaired_electrons": 0, "ligand_atoms_at_bonding_distance": "Hg has 2 I", "dipole_D": 0.0, "symmetry_within_0.3_Å": {"symmetry_number": 2}, "lowest_modes_cm-1": "49 49 147 220", "structure_Å": "Hg 0.000 0.000 0.000; I 1.198 -1.561 1.699; I -1.198 1.561 -1.700"}, "Hg2I4 (the dimer)": {"search": "The learned potential OrbMol-v2 relaxed 32 shaken starts, with its groups turned and its ligands swung about the metal. DFT relaxed the shape that it has in the crystal's start.", "net_unpaired_electrons": 0, "ligand_atoms_at_bonding_distance": "Hg has 2 I; Hg has 3 I", "dipole_D": 0.0, "symmetry_within_0.3_Å": {"symmetry_number": 2}, "lowest_modes_cm-1": "7 25 27 30 46 50 52 57 139 140 208 209", "structure_Å": "Hg 1.746 -0.917 -0.775; Hg -1.746 0.917 0.775; I 2.327 -2.874 -2.403; I -1.625 -1.114 -0.913; I -2.327 2.874 2.403; I 1.625 1.114 0.913"}}}, "run_times": ["rev-vdW-DF2 relaxation of a crystal and its cell in VASP (48 atoms): 946 s on 16 vCPUs (AMD EPYC).", "rev-vdW-DF2 force constants of a crystal by finite differences in VASP (48 atoms): 1,536 s on 16 vCPUs (AMD EPYC).", "phonons and free energies from the force constants, in Phonopy (48 atoms): 2 s on 4 vCPUs (Intel Xeon).", "single points on a crystal, up to r²SCAN+rVV10, in VASP (48 atoms): 718 s on 16 vCPUs (Intel Xeon).", "single points on a crystal, up to PBE0, in VASP (48 atoms): 6,376 s on 16 vCPUs (Intel Xeon).", "a search of a molecule's shapes, with the learned potential OrbMol-v2, 2 runs (3 to 6 atoms): 28 to 38 s each on 8 vCPUs (AMD EPYC).", "rev-vdW-DF2 relaxation of a molecule in VASP, 3 runs (3 to 6 atoms): 102 to 562 s each on 16 vCPUs (AMD EPYC, Intel Xeon).", "rev-vdW-DF2 force constants of a molecule by finite differences in VASP, 2 runs (3 to 6 atoms): 526 to 553 s each on 16 vCPUs (AMD EPYC, Intel Xeon).", "single points on a molecule, up to r²SCAN+rVV10, in VASP, 2 runs (3 to 6 atoms): 200 to 227 s each on 16 vCPUs (AMD EPYC, Intel Xeon).", "single points on a molecule, up to PBE0, in VASP, 2 runs (3 to 6 atoms): 83 to 112 s each on 16 vCPUs (Intel Xeon)."]}